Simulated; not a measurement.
{"formula": "Sr4CuSn8", "space_group": "Pmm2", "property": "plasma frequency and Fermi velocity", "method": {"name": "r²SCAN", "program": "The DFT code and BoltzTraP2 26.3.1", "known_error": "In our tests on 28 metals, its plasma frequencies missed the measured ones by 13% in the median and were mostly too high, most of all in the magnets Fe and FeSn, at 1.7 and 2.6 times the measured."}, "notes": ["BoltzTraP2 interpolated the bands from 4410 irreducible k-points. The sums over the Fermi surface are at 300 K, without spin–orbit coupling. The plasma frequency is Drude's, unscreened. All electrons are taken to have one mean free path λ, which isn't calculated. Correlations that make electrons heavier are left out."], "values": {"plasma_frequency_eV": 4.68, "rms_fermi_velocity_1e5_m_per_s": 7.21, "resistivity_times_mean_free_path_1e-16_ohm_m2": 17.7, "lowest_plasma_frequency_eV": 1.92, "highest_plasma_frequency_eV": 5.79, "resistivity_times_mean_free_path_along_best_axis_1e-16_ohm_m2": 12.3, "resistivity_times_mean_free_path_along_worst_axis_1e-16_ohm_m2": 68.9}, "structure": {"cell": {"a": 4.45, "b": 4.412, "c": 20.37}, "sites": [["Sr", "1a", 0, 0, 0], ["Sr", "1b", 0, 0.5, 0.5043], ["Sr", "1c", 0.5, 0, 0.2231], ["Sr", "1d", 0.5, 0.5, 0.7222], ["Cu", "1a", 0, 0, 0.7857], ["Sn", "1a", 0, 0, 0.3657], ["Sn", "1a", 0, 0, 0.6578], ["Sn", "1b", 0, 0.5, 0.1547], ["Sn", "1b", 0, 0.5, 0.8646], ["Sn", "1c", 0.5, 0, 0.573], ["Sn", "1c", 0.5, 0, 0.8615], ["Sn", "1d", 0.5, 0.5, 0.0687], ["Sn", "1d", 0.5, 0.5, 0.3624]], "relaxed_in": "r²SCAN", "starting_structure": "a calculated one from the Alexandria database"}, "ground_state": {"method": "r²SCAN", "program": "dft", "energy_above_hull_meV_per_atom": 116, "magnetic_order": "none"}, "notes_on_the_results": {"notes": ["The plasma frequency is 5.79 eV along b, 5.34 along a and 1.92 along c, with a root mean square of 4.68. On their own k-mesh, these sums have 0.50 states per eV and atom at the Fermi level.", "The resistivity times λ is 12.3 × 10⁻¹⁶ Ω m² along b, 13.6 along a and 68.9 along c, with a harmonic mean of 17.7."]}, "run_times": {"this_property": ["r²SCAN single point with band energies, 14 runs (13 atoms, 140 k-points): from 23 s (bands at 55 k-points) to 4.3 min (bands at 1,470 k-points) on 16 vCPUs (Intel Xeon), summing to 28 min.", "BoltzTraP2, band interpolation and Boltzmann transport, 5 runs (13 atoms): from 4 s (9 bands, 55 irreducible k-points) to 15 s (10 bands, 1,699 irreducible k-points) on 4 vCPUs (AMD EPYC), summing to 36 s.", "BoltzTraP2, band interpolation and Boltzmann transport (13 atoms, 10 bands, 4,410 irreducible k-points): 85 s on 32 vCPUs (AMD EPYC).", "Together these used 8.3 vCPU-hours."]}}